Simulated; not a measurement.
{"formula": "Er2Ti2O7", "space_group": "Fd-3m", "property": "large polarons", "method": {"name": "r²SCAN, by Fröhlich's model and Feynman's solution of it, from the band masses, the Born charges and the vibrations at Γ", "program": "our DFT code", "known_error": "In our tests on six simple semiconductors and halides, the electrons' coupling lay within 20% of the value that follows from measurements in five (listed by Devreese, arXiv:cond-mat/0004497) and was half of it in CuCl (whose measured phonon we took from memory), and holes, edges of d or f bands and compounds of Pb, Bi or Po weren't tested; none of those tests used our PAW files with 4f in the core."}, "notes": ["With 4f held in the core, the band edges are those of the other electrons, and the real crystal may have a 4f level between them.", "Masses are in electron masses, at the polar phonons' energy from each band edge, and α is the Fröhlich coupling. The model leaves out short-range forces, which can trap a carrier whatever its α.", "The remaining notes are on the crystal's structure and ground state.", "Er is calculated as trivalent, with its 4f electrons held in the core, so their moment and levels are left out. Its PAW file is pslibrary's, regenerated with an added f projector that was set by agreement with VASP.", "The gap in r²SCAN is usually too narrow, but the 4f levels that are left out, above all Pr's and Tb's, can really lie inside a wide gap, and make the real one narrower still."], "caution": "Some of these results are doubtful; see the notes after them.", "values": {"electron_frohlich_coupling": 2.62, "electron_polaron_binding_meV": 216, "electron_polaron_mass_m_e": 2.6, "hole_frohlich_coupling": null, "hole_polaron_binding_meV": null, "hole_polaron_mass_m_e": null, "mean_longitudinal_polar_phonon_meV": 79}, "structure": {"origin_choice": 2, "cell": {"a": 10.027}, "sites": [["Er", "16c", 0, 0, 0], ["Ti", "16d", 0.5, 0.5, 0.5], ["O", "8a", 0.125, 0.125, 0.125], ["O", "48f", 0.4185, 0.125, 0.125]], "relaxed_in": "r²SCAN", "starting_structure": "a calculated one from the Materials Project"}, "ground_state": {"method": "r²SCAN", "program": "our DFT code", "energy_above_hull_meV_per_atom": 0, "magnetic_order_without_4f_moments": "none"}, "notes_on_the_results": {"notes": ["ε∞ is 5.40 and ε₀ is 209, and 1/ε∞ − 1/ε₀, as a mean over directions, is 0.181. The longitudinal polar modes that screen most lie between 39 and 91 meV.", "Electrons, at Γ: the conductivity mass is 1.5, and α uses ⟨√m⟩² = 1.2, over 3 bands. Summed over the polar modes, α is 2.62, and with a mean phonon of 79 meV the length √(ħ/2mω) is 6.4 Å. The polaron is bound by 216 meV, and its mass is 2.6. The bands' mixing, which is left out, would make the polaron heavier.", "Holes, at X: the conductivity mass is 1.4, and α uses ⟨√m⟩² = 1.3, over 2 bands. Summed over the polar modes, α is 2.75, and with a mean phonon of 79 meV the length √(ħ/2mω) is 6.1 Å. The polaron is bound by 226 meV, and its mass is 2.4. The bands' mixing, which is left out, would make the polaron heavier. By direction and band, the masses run from about 0.67 to 2.5 or more, so one mass stands for them only roughly. The band is no ellipsoid, and by a rough estimate its warping could change the polaron's mass by over a fifth. None of these numbers for the holes counts as a value, since in r²SCAN another valley at Γ, or a flat stretch of the band, lies within 0.05 eV of their edge, and the model leaves that out.", "Each band within 0.12 eV of an edge is calculated out to 0.4 Å⁻¹ from it, and interpolated smoothly between the calculated directions. The conductivity mass is from the carriers' mean squared speed in those bands, by Boltzmann's weights. Their kT is set to two fifths of the phonons' energy, so that a parabolic band's current would be carried at that energy.", "For the coupling and the range of masses, a band is taken as a parabola in each direction, which understates α and the polaron's mass where it flattens further out. Where it doesn't reach the phonons' energy, the parabola is fitted where it comes nearest to that, and is rough. In the coupling, a split-off band counts by its Boltzmann factor at 300 K, or is left out if it's over 0.04 eV away and flat in some direction. A polaron's mass is the conductivity mass times the factor that Feynman's whole solution gives for the ellipsoid that best fits its band.", "The lowest vibration at Γ, at 18 cm⁻¹, is too near zero to tell whether the crystal would distort.", "The remaining notes are on the crystal's structure and ground state.", "Learned potentials relaxed some other structures of this formula and put them higher, and DFT didn't calculate them, so one may still be lower."]}, "run_times": {"this_property": ["Our DFT code, r²SCAN DFPT Γ-point phonons, permittivity and Born charges with their ground state (22 atoms, 4×4×4 k-mesh, 6×6×6 k-mesh for the field's response in a reduced basis): 5.8 min on 16 vCPUs (AMD EPYC).", "Our DFT code, r²SCAN single point with band energies, 2 runs (22 atoms, 4×4×4 k-mesh): 8 s (bands at 49 k-points) and 10 s (bands at 56 k-points) on 16 vCPUs (AMD EPYC).", "Our DFT code, r²SCAN single point with band energies, 2 runs (22 atoms, 4×4×4 k-mesh, bands at 2 k-points): 9 to 12 s each on 4 vCPUs (AMD EPYC).", "Together these used 1.7 vCPU-hours."]}}